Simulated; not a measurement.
{"formula": "PrMg3", "space_group": "Fm-3m", "property": "orbital make-up of the electronic states", "method": {"name": "r²SCAN, with Löwdin's projections of the states", "program": "our DFT code", "known_error": "In our tests on 61 crystals, our DFT code and VASP agreed within 0.05 eV on a centre and 1 point on a share nine times in ten, but another choice of orbitals often changes a share by 10 to 60% of itself, and typically moves a centre by 0.1 eV, or by 0.3 for an early metal's d and 0.7 for a metal's p."}, "notes": ["Our DFT code projects the states on free atoms' orbitals, made orthogonal by Löwdin's method, and our own script averages over energy, so counts and shares are approximate.", "A shell's centre is the mean energy of the middle 80% of its filled states, over all its element's atoms, and its marks are the means around their 10% and 90% points. Its count includes its share of the bonds, so a formally empty shell has one too.", "Energies are from the Fermi level, and states are counted down to −17 eV. A shell may have gaps between its marks, so its centre is a mean and needn't be a level. Weight in a distant band can pull a mark far out, and the centre too.", "Densities of states are of both spins, and are converged to about 5%, except beside narrow peaks and in dips. Those at the Fermi level are averaged over about 0.1 eV, so beside a steep edge they take in its tail.", "The d shell of Pr is wide enough to take in part of the neighbours' states, so its weight in the filled states and at the Fermi level can be too high.", "The remaining notes are on the crystal's structure and ground state.", "Pr is calculated as trivalent, with its 4f electrons held in the core, so their moment and levels are left out. Its PAW file is pslibrary's, regenerated with an added f projector that was set by agreement with VASP."], "caution": "Some of these results are doubtful; see the notes after them.", "structure": {"cell": {"a": 7.433}, "sites": [["Pr", "4a", 0, 0, 0], ["Mg", "4b", 0.5, 0.5, 0.5], ["Mg", "8c", 0.25, 0.25, 0.25]], "relaxed_in": "r²SCAN", "starting_structure": "a measured one from the Crystallography Open Database"}, "values": {"filled_shells": {"Pr 5d": {"electrons_per_atom": 3.5, "centre_eV": -1.45, "lower_mark_eV": -3.0, "upper_mark_eV": -0.4}}, "states_at_the_fermi_level_per_eV_per_atom": 0.45, "mean_states_per_eV_per_atom_in_ranges_from_the_fermi_level": {"−1.5 to 0 eV": 0.59, "−0.3 to 0 eV": 0.44, "0 to 0.3 eV": 0.52, "0 to 1.5 eV": 0.53}, "shares_at_the_fermi_level_percent": {"Pr 5d": 59, "the rest": 41}, "states_at_the_fermi_level_per_eV_per_atom_of_its_element": {"Pr 5d": 1.07}}, "ground_state": {"method": "r²SCAN", "program": "our DFT code", "energy_above_hull_meV_per_atom": 0, "magnetic_order_without_4f_moments": "none"}, "notes_on_the_results": {"notes": ["Within 1.5 eV of the Fermi level the density of states, per eV and atom and averaged over about 0.1 eV, is highest (1.29) at −0.90 eV. It stays above half of that from −1.13 to −0.73 eV. Within 1.5 eV of the Fermi level it is lowest (0.24) at +0.50 eV.", "The rest of the states lies in shells that aren't named, such as most elements' outer s, or in no orbital, as between the atoms. At the Fermi level it is so large that the named shells are a poor description. Most metals' empty p shells aren't projected on, so their neighbours' counts and shares take in part of that weight.", "The remaining notes are on the crystal's structure and ground state.", "Learned potentials relaxed some other structures of this formula and put them higher, and DFT didn't calculate them, so one may still be lower."]}, "run_times": {"this_property": ["Our DFT code, r²SCAN single point with density of states (4 atoms, 8×8×8 k-mesh, 15×15×15 k-mesh for the density of states): 9 s on 4 vCPUs (AMD EPYC)."]}}